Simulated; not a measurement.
{"formula": "Bi3TaO7", "space_group": "P-1", "property": "quasiparticle band gap", "method": {"name": "G₀W₀ from r²SCAN, without phonons or spin–orbit coupling, but for the values that name the coupling", "program": "dft", "known_error": "In our tests on 47 oxides of early transition metals, G₀W₀ from r²SCAN was nearly always too wide: by 0.3 eV on average against ten band gaps, and by 1.2 against 37 edges of absorption. With Ti, V or Cr that is probably partly because our basis is incomplete."}, "notes": ["For the gap with spin–orbit coupling, each band edge is moved as the coupling moves it in r²SCAN.", "Excitons absorb light below this gap: by some tens of meV in a covalent semiconductor, by up to several tenths of an eV in an oxide, and by 1 to 4 eV where molecular ions or separate groups, such as NO₂⁻ or VO₄³⁻, hold them.", "The DFT code gives the quasiparticle levels, and our own scripts extrapolate them in plane waves and k-points and interpolate them onto a denser mesh of k-points.", "Coordinates of k are in the reciprocal axes of the conventional cell."], "caution": "The crystal's structure or ground state is in some doubt; see the notes after the results.", "structure": {"cell": {"a": 6.668, "b": 6.979, "c": 7.626, "alpha": 73.2, "beta": 88.99, "gamma": 75.71}, "sites": [["Bi", "2i", 0.2596, 0.4903, 0.3798], ["Bi", "2i", 0.267, 0.5361, 0.8718], ["Bi", "2i", 0.4866, 0.0135, 0.7562], ["Ta", "1a", 0, 0, 0], ["Ta", "1b", 0, 0, 0.5], ["O", "2i", 0.0894, 0.9333, 0.7672], ["O", "2i", 0.1055, 0.6987, 0.1249], ["O", "2i", 0.1008, 0.6979, 0.5294], ["O", "2i", 0.2748, 0.0418, 0.4347], ["O", "2i", 0.2743, 0.0522, 0.0319], ["O", "2i", 0.4734, 0.3346, 0.1298], ["O", "2i", 0.4743, 0.3807, 0.689]], "relaxed_in": "r²SCAN", "starting_structure": "a guess, made by putting other elements into another crystal's structure, and relaxing or resizing it with learned potentials"}, "values": {"band_gap_eV": 3.91, "gap_type": "indirect", "valence_top_at": "zone-boundary point k = (0.5, 0.5, 0)", "conduction_bottom_at": "near k = (0.28, 0.25, −0.42)", "least_direct_gap_eV": 4.16, "least_direct_gap_at": "zone-boundary point k = (0, 0.5, 0)", "numerical_error_eV": 0.09, "quasiparticle_weight_at_valence_top": 0.77, "quasiparticle_weight_at_conduction_bottom": 0.81, "gap_between_the_same_states_in_r²SCAN_eV": 3.0, "gap_between_the_same_states_with_bare_exchange_eV": 10.7, "band_gap_with_spin_orbit_eV": 3.56, "conduction_bottom_with_spin_orbit_at": "zone-boundary point k = (0, 0.5, 0)", "least_direct_gap_with_spin_orbit_eV": 3.66}, "ground_state": {"method": "r²SCAN", "program": "dft", "energy_above_hull_meV_per_atom": 0, "band_gap_eV": 3.01, "band_gap_with_spin_orbit_eV": 2.64, "magnetic_order": "none"}, "notes_on_the_results": {"notes": ["On 18 k-points, with the screening and the empty bands cut off at 100 eV, G₀W₀'s gap is an unconverged 3.50 eV. Extrapolating the mesh, from 8 and 18 points, changes that by 0.00 eV. Extrapolating the basis, by runs with harder PAW files and cutoffs of up to 260 eV on a coarser mesh, and by a remainder that is fitted to higher cutoffs in small cells, changes it by +0.40 eV. An edge lies between the mesh's points, where the correction is interpolated. The numerical error is about ±0.09 eV, mostly from the basis.", "The remaining notes are on the crystal's structure and ground state.", "Learned potentials relaxed some other structures of this formula and put them higher, and DFT didn't calculate them, so one may still be lower."]}, "run_times": {"this_property": ["G₀W₀@r²SCAN quasiparticle energies with their ground state, 3 runs (22 atoms): from 23 s (8 k-points, 846 bands, 100 eV screening cutoff) to 71 s (2 k-points, 3,267 bands, 260 eV screening cutoff) on 16 vCPUs (AMD EPYC), summing to 2.1 min.", "G₀W₀@r²SCAN quasiparticle energies with their ground state, 3 runs (22 atoms, 2 k-points): from 20 s (846 bands, 100 eV screening cutoff) to 90 s (1,720 bands, 165 eV screening cutoff) on 4 vCPUs (AMD EPYC), summing to 2.6 min.", "r²SCAN single point with band energies (22 atoms, 36 k-points, bands at 10 k-points): 7 s on 16 vCPUs (AMD EPYC).", "r²SCAN single point with band energies (22 atoms, 36 k-points, bands at 2 k-points): 18 s on 4 vCPUs (AMD EPYC).", "r²SCAN+SOC single point with band energies (22 atoms, 36 k-points, with a search for the band edges over many further k-points): 30 s on 16 vCPUs (AMD EPYC).", "Together these used 56 vCPU-minutes."]}}